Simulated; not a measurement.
{"formula": "YSi", "space_group": "Cmcm", "property": "relaxed structure and ground state", "method": {"name": "PBE+D3", "program": "dft", "in_general": "The crystal is relaxed with density functional theory in a plane-wave PAW code, using PBE+D3, with spin. That is PBE, a GGA functional, with the D3(BJ) correction for dispersion forces. DFT starts from a learned potential's guess (PET-MAD or PET-OMat) where that lies near the starting structure, and from the starting structure too where the guess goes far. A few collinear magnetic orders are tried wherever a moment survives, and the relaxation keeps the starting symmetry unless such an order lowers it. All this is at 0 K, for perfectly ordered crystals, without zero-point energy, spin–orbit coupling or a Hubbard U."}, "structure": {"cell": {"a": 4.234, "b": 10.441, "c": 3.798}, "sites": [["Y", "4c", 0, 0.1408, 0.25], ["Si", "4c", 0, 0.4238, 0.25]], "relaxed_in": "PBE+D3", "starting_structure": "a calculated one from the Materials Project", "before_relaxation": {"space_group": "Cmcm", "cell": {"a": 4.287, "b": 10.568, "c": 3.834}, "sites": [["Y", "4c", 0, 0.1406, 0.25], ["Si", "4c", 0, 0.4245, 0.25]]}}, "values": {"volume_Å3_per_atom": 20.99, "density_g_per_cm3": 4.63, "formation_energy_eV_per_atom": -0.934, "band_gap_eV": 0.0, "magnetic_order": "none"}, "notes_on_the_results": {"notes": ["Relaxed YSi: space group Cmcm, 4 atoms in the primitive cell, 20.99 Å³ per atom, 4.63 g/cm³", "Neighbours: Y has 7 Si (4 at 2.92, 1 at 2.95 and 2 at 3.10 Å) and 6 Y (2 at 3.50 and 4 at 3.64 Å). Si has 2 Si at 2.48 Å (100° apart) and 7 Y (4 at 2.92, 1 at 2.95 and 2 at 3.10 Å).", "Formation energy: −0.934 eV per atom, from hcp Y (space group P6_3/mmc) and Si (space group Fd-3m).", "Magnetism: no moments. No lower state came from starting with parallel or opposed spins.", "Band gap (PBE+D3): none, so it is a metal. The density of states at the Fermi level, averaged over about 0.1 eV, is 0.52 per eV per atom."]}, "run_times": {"this_calculation": ["PBE+D3 single point, 12 runs: from 3 s (4 atoms, 120 k-points, spin-polarised) to 6 s (8 atoms, 200 k-points, spin-polarised, light settings) on 4 vCPUs (AMD EPYC), summing to 50 s.", "PBE+D3 relaxation (4 atoms, 448 k-points, 6 steps): 6 s on 4 vCPUs (AMD EPYC).", "PBE+D3 relaxation (4 atoms, 2,600 k-points, 5 steps): 8 s on 16 vCPUs (Intel Xeon).", "PBE+D3 single point with band energies (4 atoms, 576 k-points, bands at 415 k-points): 9 s on 4 vCPUs (AMD EPYC).", "s-dftd3, D3 dispersion energies at several volumes (4 atoms): 1 s on 4 vCPUs (AMD EPYC).", "Together these used 6.5 vCPU-minutes."]}}